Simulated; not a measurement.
{"formula": "Bi4SnS7", "space_group": "P-3m1", "property": "point defect", "of": {"defect": "S vacancy", "site": ["S", "2d", "1/3", "2/3", 0.9234]}, "method": {"name": "r²SCAN+rVV10 supercell at one k-point, searched from several starting structures in PBEsol, corrected for its size, and set against HSE06's band edges", "program": "VASP 6.6.1, with our DFT code for the band edges and the permittivity, and pydefect 0.10.1 for the correction", "known_error": "Seven anion vacancies' levels were 0.6 eV from measured ones on average; formation energies were 0.5 eV off for Schottky and Frenkel pairs, nearly all in halides, and a like calculation of neutral oxygen vacancies was 0.8 eV off."}, "notes": ["The remaining notes are on the crystal's structure and ground state.", "The ground state's two gaps alone don't show whether spin–orbit coupling has inverted the bands.", "Without spin–orbit coupling, the gap in r²SCAN+rVV10 of a compound of Pb, Bi or Po can be far wider than the real one, as it is in PbTe and Bi₂Te₃.", "With spin–orbit coupling a gap in r²SCAN+rVV10 is usually too narrow, unless the bands are inverted, so it needn't be nearer the real one than the gap without."], "caution": "Some of these results are doubtful; see the notes after them.", "structure": {"cell": {"a": 4.027, "c": 22.076}, "sites": [["Bi", "2d", "1/3", "2/3", 0.1619], ["Bi", "2d", "1/3", "2/3", 0.4158], ["Sn", "1a", 0, 0, 0], ["S", "1b", 0, 0, 0.5], ["S", "2c", 0, 0, 0.2261], ["S", "2d", "1/3", "2/3", 0.6489], ["S", "2d", "1/3", "2/3", 0.9234]], "relaxed_in": "r²SCAN+rVV10", "starting_structure": "a calculated one, made by putting other elements into a structure from the Materials Project or the Crystallography Open Database and relaxing it with the learned potential PET-OMat"}, "values": {"host_band_gap_eV": 1.07, "stable_charges": [2, 1, 0], "further_charges_may_be_stable": true, "transition_levels": [{"charges": "+2/+1", "above_valence_band_eV": 1.07, "below_conduction_band_eV": 0.0, "kind": "shallow donor"}, {"charges": "+1/0", "above_valence_band_eV": 1.07, "below_conduction_band_eV": 0.0, "kind": "shallow donor"}], "formation_energy_with_fermi_level_at_valence_band_top_eV": {"+2": -1.1, "+1": -0.03, "0": 1.04}, "formation_energy_with_fermi_level_in_mid_gap_eV": -0.03, "growth_for_these_energies": {"favours_the_defect": "most", "chemical_potentials_from_elements_at_0_K_eV": {"S": -0.76}, "in_equilibrium_with": ["the phases into which the crystal would decompose, in its place", "elemental Bi", "solid Bi₂S₃ from the Materials Project"]}, "opposite_growth": {"chemical_potentials_from_elements_at_0_K_eV": {"S": -0.53}, "in_equilibrium_with": ["the phases into which the crystal would decompose, in its place", "solid SnS from the Materials Project", "solid Sn₂S₃ from the Materials Project"], "adds_to_formation_energy_eV": 0.23}}, "ground_state": {"method": "r²SCAN+rVV10", "program": "our DFT code", "energy_above_hull_meV_per_atom": 42, "magnetic_order": "none"}, "notes_on_the_results": {"notes": ["Charges from +2 to 0 were calculated, in a supercell of 84 atoms whose images lie 10.7 Å apart. There, at one mean-value k-point, away from Γ, VASP relaxed nine defect structures with PBEsol, and then, with r²SCAN+rVV10, the best at each charge that the defect held. A relaxation stops, often at its first step in the second functional, once it is predicted to gain under 4 meV more in the first or 8 meV in the second, and that gain is counted. One that runs out of steps may have up to 50 meV left. The size correction (after Kumagai and Oba) uses a static permittivity taken as 13 to 124 by axis. In our DFT code's perturbation theory with r²SCAN a polar vibration is too near zero in frequency to fix the permittivity, and that vibration is taken as real and very soft. Of three sites it is on the one that is lowest at a charge of +2, by 0.15 and 0.70 eV in PBEsol. Its other charges were started only there, and on another site its levels may differ. Of the four sites that S has, only three were calculated.", "Aligned by the mean electrostatic potential, HSE06's valence-band top lies 0.21 eV below r²SCAN+rVV10's, and its conduction-band bottom 0.06 eV above r²SCAN+rVV10's, whose gap is 0.80 eV with the supercell's settings. These values leave out spin–orbit coupling, which narrows the ground state's gap by 0.53 eV. Unless it is said below, a deep level stays put while those edges move, so its depth changes by that edge's shift.", "The level (+2/+1) is shallow: no deeper state of its electron was found by a search that began in PBEsol, and a hydrogen-like model with a calculated band mass of 0.27 free-electron masses binds it by under 0.01 eV. The level (+1/0) is shallow: no deeper state of its electron was found by a search that began in PBEsol, and a hydrogen-like model with a calculated band mass of 0.27 free-electron masses binds it by under 0.01 eV.", "At a charge of +2, its 3 nearest Sn (at first 2.88 Å away) move about 0.05 Å inwards, and its 3 nearest Bi (at first 2.99 Å away) move about 0.05 Å inwards.", "These energies put the crystal 42 meV per atom above its competing phases of other formulas, so it is taken as level with them, which narrows the chemical potentials' range or fixes them.", "No run was made at a negative charge, since the search stops where PBEsol shows no level of the defect's own for more electrons, so such a state isn't ruled out.", "With the Fermi level less than 0.55 eV above the valence-band top its energy is below zero, so it would form until it had pushed the Fermi level back.", "The remaining notes are on the crystal's structure and ground state.", "Another structure of this formula, one built by analogy with a form of SnSb₄S₇, in space group P2_1/m, lies 16 meV per atom below the crystal."]}, "run_times": {"this_property": ["Our DFT code, r²SCAN single point, 2 runs (12 atoms): 9 s (36 k-points) and 13 s (162 k-points) on 4 vCPUs (AMD EPYC).", "Our DFT code, r²SCAN single point with band energies (12 atoms, 144 k-points, bands at 72 k-points): 9 s on 16 vCPUs (Intel Xeon).", "Our DFT code, r²SCAN single point with band energies (12 atoms, 144 k-points, bands at 31 k-points): 21 s on 4 vCPUs (AMD EPYC).", "Our DFT code, HSE06 single point with band energies (12 atoms, 98 k-points, bands at 2 k-points): 2.2 min on 16 vCPUs (Intel Xeon).", "Our DFT code, r²SCAN single point with band energies (12 atoms, 98 k-points, bands at 4 k-points): 12 s on 4 vCPUs (Intel Xeon).", "Our DFT code, r²SCAN DFPT Γ-point phonons, permittivity and Born charges with their ground state (12 atoms, 144 k-points, further k-points of its own for the field's response): 2.5 min on 16 vCPUs (Intel Xeon).", "Our DFT code, r²SCAN DFPT Γ-point phonons with their ground state (12 atoms, 288 k-points): 1.8 min on 16 vCPUs (Intel Xeon).", "pydefect, finite-size charge corrections, 11 runs: 2 to 8 s each on 4 vCPUs, summing to 41 s.", "Its runs, timed or not, include those on the perfect crystal, and any on an element, but not those behind its hull of competing phases."]}}